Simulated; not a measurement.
{"formula": "La6Ge3Se14", "space_group": "P3", "property": "relaxed structure and formation energy", "method": {"name": "r²SCAN+rVV10", "program": "dft"}, "notes": ["A learned potential took the relaxation's first steps, and DFT finished it. No distortion of lower symmetry was looked for, except any that an order of spins or orbitals brings, so the crystal may be unstable against one.", "The hull is built from a list of measured and predicted phases of these elements, in the same method. Most of those were relaxed by a learned potential and then loosely by DFT, which in a few left the potential's cell as it was.", "A label such as La1 counts that element's sites, in the structure's order.", "The formation energy is relative to double hcp La, diamond Ge and trigonal Se.", "Our list of phases has no other structure of this formula, so none was compared.", "The gap in r²SCAN+rVV10 is typically 20 to 30% too narrow, by our tests."], "values": {"formation_energy_eV_per_atom": -1.666, "energy_above_hull_meV_per_atom": 0, "cohesive_energy_eV_per_atom": 4.94, "band_gap_eV": 1.31, "gap_is_direct": false, "least_direct_gap_eV": 1.43, "density_g_per_cm3": 5.83, "volume_Å3_per_atom": 26.71, "magnetic_order": "none", "dimensions_of_bonding": 3, "is_polar": true, "nearest_neighbours_Å": {"Ge–Se": 2.32, "La–Se": 3.01}, "neighbours": {"La1 and La2": "8 Se at 3.01 to 3.31 Å", "Ge1 and Ge2": "4 Se at 2.32 to 2.38 Å [GeSe₄ tetrahedron, angles 105 to 113°]", "Ge3": "6 Se (3 at 2.81 and 3 at 2.87 Å) [GeSe₆ octahedron, angles 85 to 95°]", "Se1, Se2, Se3 and Se4": "1 Ge at 2.32 to 2.38 Å and 3 La at 3.04 to 3.22 Å", "Se5 and Se6": "1 Ge at 2.81 to 2.87 Å and 4 La at 3.01 to 3.31 Å"}, "shortest_distances_of_other_pairs_Å": {"La–Ge": 3.69}, "lowest_mixture_of_other_formulas": [{"formula": "LaGeSe3", "space_group": "P2_1/c", "share_of_atoms": 0.652, "formation_energy_eV_per_atom": -1.338, "structure_is_from": "Alexandria"}, {"formula": "La2Se3", "space_group": "Pnma", "share_of_atoms": 0.19, "formation_energy_eV_per_atom": -2.356, "structure_is_by_analogy": true}, {"formula": "La10Se19", "space_group": "P4_2/n", "share_of_atoms": 0.158, "formation_energy_eV_per_atom": -2.102, "structure_is_from": "the Materials Project"}], "energy_above_that_mixture_meV_per_atom": -14}, "structure": {"cell": {"a": 10.781, "c": 6.103}, "sites": [["La", "3d", 0.0237, 0.4615, 0], ["La", "3d", 0.308, 0.2038, 0.5063], ["Ge", "1a", 0, 0, 0.0924], ["Ge", "1b", "1/3", "2/3", 0.5847], ["Ge", "1c", "2/3", "1/3", 0.2423], ["Se", "1a", 0, 0, 0.7119], ["Se", "1b", "1/3", "2/3", 0.2049], ["Se", "3d", 0.0835, 0.2312, 0.2436], ["Se", "3d", 0.1857, 0.75, 0.7382], ["Se", "3d", 0.4103, 0.2423, 0.9922], ["Se", "3d", 0.5056, 0.0796, 0.4815]], "relaxed_in": "r²SCAN+rVV10", "before_relaxation": {"source": "a guess, made by putting other elements into another crystal's structure, and relaxing or resizing it with learned potentials", "space_group": "P3", "cell": {"a": 10.849, "c": 6.152}, "sites": [["La", "3d", 0.0236, 0.4597, 0], ["La", "3d", 0.3083, 0.2037, 0.5081], ["Ge", "1a", 0, 0, 0.0947], ["Ge", "1b", "1/3", "2/3", 0.5869], ["Ge", "1c", "2/3", "1/3", 0.2429], ["Se", "1a", 0, 0, 0.7173], ["Se", "1b", "1/3", "2/3", 0.2106], ["Se", "3d", 0.084, 0.2299, 0.2468], ["Se", "3d", 0.1859, 0.7487, 0.7409], ["Se", "3d", 0.4116, 0.2428, 0.9964], ["Se", "3d", 0.5062, 0.0808, 0.4758]]}}, "notes_on_the_results": {"notes": ["Through its 8 Se, each La shares faces with 2 La and 1 Ge, edges with 4 La and 1 Ge, and corners with 6 La and 3 Ge. Through their 4 Se, Ge1 and Ge2 each share edges with 3 La, and corners with 6 La. Through its 6 Se, Ge3 shares faces with 6 La, and corners with 6 La.", "The relaxed crystal is itself among the listed phases, one built by analogy with a form of Pr₆Ge₃Se₁₄.", "No moments survive from a start with parallel spins.", "The band gap is indirect, from a point near k = (0.33, 0.33, 0.45) to a point near k = (0, 0, 0.36). The least direct gap lies at a point near k = (0.31, 0.31, 0.47). Here k is in the reciprocal axes of the conventional cell."], "on_the_method": {"known_error": "On compounds with a large volume per atom in our tests, it missed measured formation enthalpies by 0.06 eV per atom and volumes by 1.7% on average. Its competing phases and elements may have used any of our builds. Put on one zero, their energies agreed within 0.13 meV per atom in nine of ten, but about one magnetic run in fifty ended in another state."}}, "run_times": {"relaxation_and_ground_state": ["The learned potential PET-MAD, first guess at the structure, which DFT may not use (23 atoms): 17 s on 4 vCPUs (AMD EPYC).", "r²SCAN+rVV10 single point, 2 runs (23 atoms): 16 s (18 k-points, spin-polarised) and 24 s (72 k-points) on 16 vCPUs.", "r²SCAN+rVV10 relaxation (23 atoms, 18 k-points, 6 steps): 14 s on 16 vCPUs (AMD EPYC).", "r²SCAN+rVV10 single point with band energies, 3 runs (23 atoms, 18 k-points): from 42 s (bands at 34 k-points) to 64 s (bands at 42 k-points) on 16 vCPUs, summing to 2.8 min.", "Together these used 60 vCPU-minutes."]}}